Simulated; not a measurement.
{"material": "amorphous B₁O₁.₀₉N₀.₂₇ on Ge", "family": "amorphous insulators on silicon, germanium and other cubic channels", "design": {"channel": "Ge", "host": "B", "guest": null, "share": 0.2, "nitrogen": 0.2}, "what": "one periodic stack of amorphous B₁O₁.₀₉N₀.₂₇ and Ge(001), with two interfaces", "formula": "B70Ge88N22O88", "method": "A stack is periodic, with two abrupt interfaces on Ge(001), and has no native oxide, interlayer, hydrogen or fixed charge. The insulator has just enough extra anions to take the electrons of the faces' cut bonds. The insulator was melted and quenched between the faces by the learned potential PET-MAD, with every mass set to 25 u, under restraints that keep the channel whole, its back bonds free of anions, the anions apart and the film unpolarised. Then r²SCAN relaxed it for up to about eight steps at one k-point, with the channel's inner planes held, and lined up the two sides by the potentials at their atoms. The insulator's edges are medians over 6 cells of the glass alone, which PET-MAD quenched and r²SCAN relaxed. They are from PBE0 with 1/ε∞ of exact exchange, in one snapshot of PET-MAD's zero-point and 300 K vibrations. The channel's edges are HSE06's at r²SCAN's lattice, with the valence edge raised as spin–orbit coupling raises r²SCAN's. The code is our DFT code, but for the channel's lattice and spin–orbit shift and the glass's ε∞, which are VASP's.", "check_against_measurements": {"summary": "This method failed its check, against internal photoemission from one group on 12 channels and photoemission from seven groups on silicon. Between channels, a change in the insulator's conduction edge over the channel's valence edge was 0.68 eV off (root mean square), where 0.5 was allowed and predicting no change gives 0.70. A change of insulator was 0.69 eV off for electrons, against 0.64, and 0.87 for holes, against 0.92. Without silica, both were about twice as far off as predicting no change. Against internal photoemission, the conduction edges of insulators other than silica lay 0.5 eV too low on silicon, on average, and 0.5 eV too high on germanium. Barriers for holes were 0.7 eV too high on average, and Al₂O₃'s and HfO₂'s on silicon 0.9 to 2.3 eV too high. Nine of the alloy channels weren't compared, SiGe among them. The channel's gap, which the barrier for electrons subtracts, is unchecked, as are the density, the permittivity and the bonds.", "properties": {}}, "caveats": ["The potential feels no long-range field, and it sets where the ions near the interface end up, and so the interface's dipole. Melting eight pairs again in r²SCAN moved their mean barriers by up to 0.7 eV, and the standard errors leave that out.", "A stack has a gap if r²SCAN gives it over 0.3 eV at its one k-point. The others are averaged in, and the mean is unsound if they are the majority.", "By our own rule, a cell is partly crystallised if its cations' strongest Bragg peak is over half a perfect crystal's. Glassy ones have 0.15 to 0.4 of it, and some lie between.", "The hybrid's gaps of these glasses can miss those of real films by about 2 eV either way. Silica's is 9.9 eV against a measured 8.9 (Afanas'ev and Stesmans, 2000)."], "this_stack": {"electron_barrier_ev": null, "hole_barrier_ev": null, "r2scan_gap_at_one_k_point_ev": 0.035}, "mean_of_all_stacks": {"electron_barrier_ev": null, "hole_barrier_ev": null, "percent_with_a_gap": 10.0}, "partly_crystallised": false, "strongest_bragg_peak_of_the_cations": 0.165, "mean_atom_of_the_channel_faces": {"bonds_to_insulator_anions": 1.812, "bonds_to_insulator_cations": 0.062, "bonds_along_the_face": 0.0, "share_with_under_four_bonds": 0.312}, "largest_force_left_ev_angstrom": 0.128, "quench_ps": 13.8, "structure_from_learned_potential": {"lattice_angstrom": [[11.361, 0.0, 0.0], [0.0, 11.361, 0.0], [0.0, 0.0, 34.721]], "sites_fractional": [["Ge", 0.0039, 0.9914, 0.4031], ["Ge", 0.3097, 0.282, 0.4143], ["Ge", 0.0321, 0.5332, 0.4312], ["Ge", 0.2458, 0.7359, 0.4053], ["Ge", 0.5172, 0.0204, 0.412], ["Ge", 0.7211, 0.2171, 0.3991], ["Ge", 0.5122, 0.4921, 0.4047], ["Ge", 0.7252, 0.6953, 0.4096], ["Ge", 0.1318, 0.3869, 0.3791], ["Ge", 0.3846, 0.1285, 0.3677], ["Ge", 0.1308, 0.8676, 0.3641], ["Ge", 0.381, 0.6187, 0.3667], ["Ge", 0.6312, 0.375, 0.362], ["Ge", 0.8823, 0.1234, 0.3653], ["Ge", 0.6234, 0.8647, 0.3745], ["Ge", 0.8928, 0.6085, 0.3719], ["Ge", 0.0123, 0.2595, 0.3305], ["Ge", 0.2537, 0.0044, 0.3277], ["Ge", 0.9952, 0.7459, 0.3275], ["Ge", 0.2484, 0.4955, 0.329], ["Ge", 0.5005, 0.2494, 0.3249], ["Ge", 0.7463, 0.9923, 0.3294], ["Ge", 0.5012, 0.7522, 0.3285], ["Ge", 0.7601, 0.505, 0.3267], ["Ge", 0.125, 0.125, 0.2863], ["Ge", 0.375, 0.375, 0.2863], ["Ge", 0.125, 0.625, 0.2863], ["Ge", 0.375, 0.875, 0.2863], ["Ge", 0.625, 0.125, 0.2863], ["Ge", 0.875, 0.375, 0.2863], ["Ge", 0.625, 0.625, 0.2863], ["Ge", 0.875, 0.875, 0.2863], ["Ge", 0.0, 0.0, 0.2454], ["Ge", 0.25, 0.25, 0.2454], ["Ge", 0.0, 0.5, 0.2454], ["Ge", 0.25, 0.75, 0.2454], ["Ge", 0.5, 0.0, 0.2454], ["Ge", 0.75, 0.25, 0.2454], ["Ge", 0.5, 0.5, 0.2454], ["Ge", 0.75, 0.75, 0.2454], ["Ge", 0.125, 0.375, 0.2045], ["Ge", 0.375, 0.125, 0.2045], ["Ge", 0.125, 0.875, 0.2045], ["Ge", 0.375, 0.625, 0.2045], ["Ge", 0.625, 0.375, 0.2045], ["Ge", 0.875, 0.125, 0.2045], ["Ge", 0.625, 0.875, 0.2045], ["Ge", 0.875, 0.625, 0.2045], ["Ge", 0.0, 0.25, 0.1636], ["Ge", 0.25, 0.0, 0.1636], ["Ge", 0.0, 0.75, 0.1636], ["Ge", 0.25, 0.5, 0.1636], ["Ge", 0.5, 0.25, 0.1636], ["Ge", 0.75, 0.0, 0.1636], ["Ge", 0.5, 0.75, 0.1636], ["Ge", 0.75, 0.5, 0.1636], ["Ge", 0.125, 0.125, 0.1227], ["Ge", 0.375, 0.375, 0.1227], ["Ge", 0.125, 0.625, 0.1227], ["Ge", 0.375, 0.875, 0.1227], ["Ge", 0.625, 0.125, 0.1227], ["Ge", 0.875, 0.375, 0.1227], ["Ge", 0.625, 0.625, 0.1227], ["Ge", 0.875, 0.875, 0.1227], ["Ge", 0.9972, 0.0001, 0.0826], ["Ge", 0.2484, 0.2572, 0.0817], ["Ge", 0.997, 0.4998, 0.0819], ["Ge", 0.2528, 0.7486, 0.0832], ["Ge", 0.5065, 0.9983, 0.0807], ["Ge", 0.7492, 0.2501, 0.0799], ["Ge", 0.494, 0.5059, 0.08], ["Ge", 0.7429, 0.7535, 0.0813], ["Ge", 0.1227, 0.3818, 0.0396], ["Ge", 0.377, 0.1278, 0.0435], ["Ge", 0.1224, 0.8671, 0.0443], ["Ge", 0.3825, 0.6477, 0.0378], ["Ge", 0.6286, 0.3871, 0.0397], ["Ge", 0.8775, 0.1206, 0.0399], ["Ge", 0.6161, 0.8657, 0.0357], ["Ge", 0.8512, 0.6087, 0.0438], ["Ge", 0.0347, 0.2159, 0.0014], ["Ge", 0.2448, 0.0029, 0.0073], ["Ge", 0.9558, 0.717, 0.9939], ["Ge", 0.2113, 0.5578, 0.0042], ["Ge", 0.4859, 0.2695, 0.0046], ["Ge", 0.7861, 0.9608, 0.0007], ["Ge", 0.4546, 0.7985, 0.9828], ["Ge", 0.7377, 0.5066, 0.9904], ["B", 0.7525, 0.9602, 0.8485], ["O", 0.2039, 0.5869, 0.5352], ["B", 0.3284, 0.5397, 0.6893], ["O", 0.3298, 0.1471, 0.6777], ["B", 0.2408, 0.0529, 0.7981], ["N", 0.0035, 0.279, 0.9541], ["B", 0.1319, 0.3093, 0.7445], ["N", 0.0853, 0.3679, 0.6495], ["B", 0.4522, 0.4169, 0.5448], ["N", 0.4185, 0.1887, 0.8891], ["O", 0.3429, 0.7134, 0.5649], ["O", 0.906, 0.8912, 0.4308], ["O", 0.0509, 0.2248, 0.76], ["B", 0.5601, 0.244, 0.5169], ["O", 0.7024, 0.0149, 0.6753], ["O", 0.3576, 0.5878, 0.7247], ["O", 0.0851, 0.0829, 0.5046], ["N", 0.4327, 0.5026, 0.9268], ["B", 0.4135, 0.9222, 0.8117], ["O", 0.6593, 0.4899, 0.7011], ["O", 0.6775, 0.6955, 0.826], ["O", 0.1534, 0.4946, 0.5931], ["B", 0.1277, 0.4174, 0.6846], ["O", 0.2167, 0.9548, 0.4722], ["B", 0.4475, 0.1704, 0.9328], ["N", 0.999, 0.3369, 0.593], ["O", 0.3155, 0.6572, 0.7875], ["B", 0.8507, 0.2002, 0.7989], ["O", 0.252, 0.4504, 0.8923], ["O", 0.2998, 0.9486, 0.8051], ["O", 0.1382, 0.0848, 0.6959], ["B", 0.4071, 0.1342, 0.4714], ["O", 0.8011, 0.1724, 0.5613], ["B", 0.8558, 0.672, 0.9182], ["N", 0.4546, 0.2938, 0.9551], ["B", 0.9402, 0.0521, 0.8424], ["B", 0.6612, 0.6093, 0.6982], ["B", 0.0825, 0.603, 0.7743], ["B", 0.7675, 0.1472, 0.5981], ["O", 0.7466, 0.671, 0.7168], ["B", 0.17, 0.1199, 0.6045], ["O", 0.5466, 0.0935, 0.9437], ["B", 0.0973, 0.054, 0.5429], ["O", 0.0411, 0.0033, 0.8577], ["O", 0.4972, 0.9488, 0.7845], ["O", 0.7673, 0.0327, 0.6102], ["B", 0.3175, 0.6055, 0.5494], ["B", 0.7707, 0.7893, 0.7128], ["O", 0.316, 0.2065, 0.4601], ["O", 0.0551, 0.1132, 0.9142], ["O", 0.7187, 0.2105, 0.9315], ["O", 0.2645, 0.7378, 0.8476], ["N", 0.6455, 0.3371, 0.7991], ["B", 0.666, 0.1061, 0.9434], ["O", 0.11, 0.3, 0.8928], ["O", 0.8701, 0.6006, 0.8867], ["B", 0.4936, 0.9291, 0.6237], ["B", 0.8706, 0.5858, 0.7888], ["B", 0.7814, 0.7547, 0.8183], ["N", 0.8447, 0.3715, 0.5363], ["B", 0.2784, 0.6174, 0.7522], ["O", 0.1413, 0.1071, 0.9893], ["O", 0.0079, 0.9695, 0.6598], ["B", 0.1111, 0.0581, 0.8838], ["O", 0.0416, 0.4522, 0.5366], ["O", 0.8592, 0.3209, 0.8003], ["N", 0.8784, 0.8296, 0.6988], ["O", 0.4928, 0.1684, 0.4963], ["O", 0.8538, 0.4389, 0.7212], ["O", 0.2297, 0.0648, 0.8796], ["O", 0.8298, 0.0445, 0.8599], ["N", 0.4165, 0.0145, 0.4545], ["O", 0.7393, 0.0188, 0.9563], ["B", 0.8913, 0.6822, 0.5515], ["B", 0.5016, 0.3993, 0.9346], ["O", 0.0801, 0.0766, 0.4376], ["N", 0.0689, 0.4012, 0.7217], ["O", 0.2296, 0.5085, 0.956], ["B", 0.6552, 0.9736, 0.7096], ["N", 0.6229, 0.5768, 0.4312], ["O", 0.1607, 0.612, 0.7444], ["O", 0.6331, 0.9709, 0.852], ["B", 0.4928, 0.254, 0.8645], ["N", 0.0801, 0.1515, 0.6307], ["O", 0.6149, 0.2426, 0.8732], ["N", 0.9435, 0.8692, 0.5033], ["B", 0.6414, 0.2127, 0.7908], ["O", 0.2758, 0.0709, 0.6155], ["O", 0.54, 0.1533, 0.7854], ["O", 0.4064, 0.6843, 0.8911], ["O", 0.8852, 0.4168, 0.9169], ["B", 0.945, 0.9002, 0.681], ["O", 0.143, 0.6486, 0.431], ["B", 0.0574, 0.2302, 0.92], ["O", 0.1155, 0.6504, 0.8093], ["O", 0.0489, 0.9533, 0.5584], ["B", 0.1299, 0.0389, 0.4719], ["B", 0.0498, 0.1304, 0.7834], ["O", 0.4071, 0.5545, 0.6598], ["O", 0.5884, 0.8344, 0.8998], ["O", 0.6813, 0.8651, 0.7235], ["N", 0.401, 0.5151, 0.546], ["O", 0.2282, 0.4843, 0.6806], ["N", 0.8399, 0.5912, 0.539], ["B", 0.6694, 0.5774, 0.8172], ["O", 0.9462, 0.7742, 0.5655], ["B", 0.4948, 0.6298, 0.6501], ["O", 0.6144, 0.3908, 0.9204], ["O", 0.567, 0.5186, 0.8259], ["N", 0.4481, 0.8552, 0.8467], ["B", 0.6532, 0.2813, 0.9079], ["B", 0.316, 0.121, 0.9], ["N", 0.6275, 0.1267, 0.4238], ["O", 0.869, 0.7034, 0.7977], ["B", 0.6509, 0.7378, 0.9096], ["B", 0.7888, 0.2602, 0.6552], ["B", 0.7056, 0.5773, 0.4641], ["B", 0.3028, 0.4887, 0.9256], ["B", 0.9611, 0.3795, 0.5568], ["B", 0.375, 0.7597, 0.8617], ["O", 0.5851, 0.0463, 0.7303], ["O", 0.9053, 0.242, 0.6566], ["N", 0.2896, 0.1652, 0.8059], ["B", 0.4811, 0.6078, 0.9086], ["O", 0.2268, 0.2604, 0.7213], ["B", 0.0057, 0.2665, 0.6335], ["B", 0.4185, 0.7474, 0.5933], ["B", 0.7516, 0.4122, 0.7033], ["O", 0.6778, 0.2496, 0.5137], ["O", 0.937, 0.6587, 0.947], ["N", 0.9718, 0.5428, 0.768], ["N", 0.9478, 0.1232, 0.8086], ["B", 0.8023, 0.4862, 0.5216], ["O", 0.7454, 0.1503, 0.7889], ["O", 0.334, 0.1106, 0.9393], ["B", 0.5397, 0.0459, 0.7668], ["B", 0.7607, 0.3907, 0.7991], ["O", 0.4182, 0.3906, 0.4289], ["B", 0.9133, 0.3661, 0.9519], ["O", 0.8582, 0.3974, 0.9852], ["O", 0.2046, 0.361, 0.7807], ["B", 0.2295, 0.1669, 0.6985], ["O", 0.157, 0.1303, 0.565], ["O", 0.4647, 0.3388, 0.8378], ["O", 0.1288, 0.0391, 0.7837], ["B", 0.7742, 0.2671, 0.538], ["B", 0.5577, 0.8855, 0.8655], ["O", 0.6114, 0.9065, 0.6237], ["B", 0.9213, 0.8767, 0.4679], ["O", 0.726, 0.2339, 0.6222], ["B", 0.0752, 0.0721, 0.6634], ["B", 0.3497, 0.0795, 0.6463], ["B", 0.136, 0.4172, 0.8902], ["O", 0.777, 0.6765, 0.4593], ["B", 0.0883, 0.4095, 0.6112], ["B", 0.9803, 0.8693, 0.5416], ["O", 0.7291, 0.3077, 0.6854], ["B", 0.938, 0.5028, 0.8954], ["O", 0.3377, 0.8254, 0.4352], ["O", 0.9125, 0.869, 0.9899], ["O", 0.4163, 0.8647, 0.6023], ["O", 0.7662, 0.7515, 0.9201], ["B", 0.3215, 0.9309, 0.454], ["B", 0.9644, 0.4574, 0.7363], ["B", 0.2529, 0.2681, 0.7953], ["O", 0.5848, 0.6646, 0.6736], ["O", 0.5995, 0.6294, 0.9125], ["O", 0.4553, 0.0221, 0.6451], ["O", 0.0516, 0.4996, 0.8833], ["N", 0.7697, 0.5167, 0.8011], ["B", 0.5549, 0.3991, 0.82], ["O", 0.1131, 0.6879, 0.9996], ["O", 0.3335, 0.8998, 0.9814], ["B", 0.2306, 0.6832, 0.8149], ["O", 0.4906, 0.6743, 0.6135], ["B", 0.1324, 0.5103, 0.5543], ["B", 0.6937, 0.9849, 0.6376], ["O", 0.5056, 0.3159, 0.5444], ["O", 0.8027, 0.8647, 0.8309], ["O", 0.7225, 0.4907, 0.4906]]}, "structure_after_r2scan": {"lattice_angstrom": [[11.361, 0.0, 0.0], [0.0, 11.361, 0.0], [0.0, 0.0, 34.721]], "sites_fractional": [["Ge", 0.992, 0.9899, 0.4019], ["Ge", 0.3024, 0.2841, 0.4122], ["Ge", 0.0309, 0.5368, 0.4321], ["Ge", 0.2433, 0.7351, 0.4043], ["Ge", 0.5126, 0.0212, 0.4133], ["Ge", 0.7188, 0.2186, 0.4005], ["Ge", 0.5051, 0.4941, 0.4043], ["Ge", 0.718, 0.6972, 0.4097], ["Ge", 0.1239, 0.3883, 0.3768], ["Ge", 0.3812, 0.1291, 0.3664], ["Ge", 0.127, 0.8697, 0.3651], ["Ge", 0.3769, 0.6188, 0.3656], ["Ge", 0.6293, 0.3768, 0.3632], ["Ge", 0.877, 0.1243, 0.3645], ["Ge", 0.6198, 0.8666, 0.3737], ["Ge", 0.8889, 0.6101, 0.3725], ["Ge", 0.0093, 0.2585, 0.3297], ["Ge", 0.2518, 0.0026, 0.3274], ["Ge", 0.9936, 0.745, 0.3278], ["Ge", 0.2459, 0.4937, 0.3284], ["Ge", 0.5013, 0.2498, 0.3254], ["Ge", 0.7429, 0.9932, 0.329], ["Ge", 0.4997, 0.7512, 0.3278], ["Ge", 0.7593, 0.5051, 0.327], ["Ge", 0.125, 0.125, 0.2863], ["Ge", 0.375, 0.375, 0.2863], ["Ge", 0.125, 0.625, 0.2863], ["Ge", 0.375, 0.875, 0.2863], ["Ge", 0.625, 0.125, 0.2863], ["Ge", 0.875, 0.375, 0.2863], ["Ge", 0.625, 0.625, 0.2863], ["Ge", 0.875, 0.875, 0.2863], ["Ge", 0.0, 0.0, 0.2454], ["Ge", 0.25, 0.25, 0.2454], ["Ge", 0.0, 0.5, 0.2454], ["Ge", 0.25, 0.75, 0.2454], ["Ge", 0.5, 0.0, 0.2454], ["Ge", 0.75, 0.25, 0.2454], ["Ge", 0.5, 0.5, 0.2454], ["Ge", 0.75, 0.75, 0.2454], ["Ge", 0.125, 0.375, 0.2045], ["Ge", 0.375, 0.125, 0.2045], ["Ge", 0.125, 0.875, 0.2045], ["Ge", 0.375, 0.625, 0.2045], ["Ge", 0.625, 0.375, 0.2045], ["Ge", 0.875, 0.125, 0.2045], ["Ge", 0.625, 0.875, 0.2045], ["Ge", 0.875, 0.625, 0.2045], ["Ge", 0.0, 0.25, 0.1636], ["Ge", 0.25, 0.0, 0.1636], ["Ge", 0.0, 0.75, 0.1636], ["Ge", 0.25, 0.5, 0.1636], ["Ge", 0.5, 0.25, 0.1636], ["Ge", 0.75, 0.0, 0.1636], ["Ge", 0.5, 0.75, 0.1636], ["Ge", 0.75, 0.5, 0.1636], ["Ge", 0.125, 0.125, 0.1227], ["Ge", 0.375, 0.375, 0.1227], ["Ge", 0.125, 0.625, 0.1227], ["Ge", 0.375, 0.875, 0.1227], ["Ge", 0.625, 0.125, 0.1227], ["Ge", 0.875, 0.375, 0.1227], ["Ge", 0.625, 0.625, 0.1227], ["Ge", 0.875, 0.875, 0.1227], ["Ge", 0.0027, 0.9929, 0.0802], ["Ge", 0.2448, 0.2609, 0.0812], ["Ge", 0.9948, 0.5009, 0.0818], ["Ge", 0.2549, 0.7514, 0.0837], ["Ge", 0.5034, 0.9992, 0.0817], ["Ge", 0.749, 0.2498, 0.0815], ["Ge", 0.4934, 0.5057, 0.0808], ["Ge", 0.7399, 0.755, 0.0826], ["Ge", 0.1196, 0.3882, 0.0375], ["Ge", 0.3724, 0.1261, 0.0441], ["Ge", 0.1478, 0.8735, 0.0383], ["Ge", 0.3936, 0.6574, 0.0394], ["Ge", 0.6303, 0.3884, 0.0418], ["Ge", 0.8779, 0.1254, 0.0415], ["Ge", 0.6093, 0.8638, 0.0381], ["Ge", 0.8456, 0.6108, 0.045], ["Ge", 0.0262, 0.2226, 0.0009], ["Ge", 0.2596, 0.0259, 0.9946], ["Ge", 0.9426, 0.7307, 0.9975], ["Ge", 0.211, 0.58, 0.008], ["Ge", 0.4843, 0.2704, 0.0092], ["Ge", 0.775, 0.9697, 0.006], ["Ge", 0.4596, 0.7975, 0.9824], ["Ge", 0.732, 0.5087, 0.9926], ["B", 0.7411, 0.9408, 0.8476], ["O", 0.1852, 0.5581, 0.5352], ["B", 0.3132, 0.5416, 0.6852], ["O", 0.3111, 0.1282, 0.6741], ["B", 0.2209, 0.0402, 0.7998], ["N", 0.9918, 0.283, 0.9532], ["B", 0.1184, 0.291, 0.7425], ["N", 0.0633, 0.3593, 0.6505], ["B", 0.4153, 0.3695, 0.5567], ["N", 0.3959, 0.1784, 0.897], ["O", 0.3321, 0.6813, 0.5609], ["O", 0.8914, 0.8848, 0.4269], ["O", 0.0353, 0.2085, 0.7566], ["B", 0.528, 0.2349, 0.5208], ["O", 0.6729, 0.0001, 0.6719], ["O", 0.3303, 0.611, 0.7171], ["O", 0.1196, 0.0839, 0.5027], ["N", 0.4169, 0.5056, 0.9331], ["B", 0.3959, 0.9066, 0.8117], ["O", 0.6451, 0.4691, 0.7027], ["O", 0.6656, 0.6692, 0.8304], ["O", 0.1107, 0.4984, 0.5953], ["B", 0.1181, 0.4091, 0.684], ["O", 0.1971, 0.944, 0.4581], ["B", 0.4301, 0.1716, 0.9399], ["N", 0.9635, 0.3336, 0.5958], ["O", 0.2946, 0.6695, 0.7813], ["B", 0.832, 0.1753, 0.7951], ["O", 0.2364, 0.4341, 0.9039], ["O", 0.2825, 0.9395, 0.8089], ["O", 0.1202, 0.0671, 0.6932], ["B", 0.3883, 0.1322, 0.4694], ["O", 0.7562, 0.1797, 0.5616], ["B", 0.8504, 0.6829, 0.922], ["N", 0.4363, 0.2955, 0.9607], ["B", 0.9278, 0.037, 0.8396], ["B", 0.6507, 0.5876, 0.6962], ["B", 0.0661, 0.5879, 0.774], ["B", 0.7319, 0.1452, 0.5984], ["O", 0.7289, 0.6546, 0.7157], ["B", 0.1472, 0.1164, 0.604], ["O", 0.528, 0.0962, 0.9518], ["B", 0.1006, 0.0618, 0.5406], ["O", 0.0322, 0.9992, 0.8564], ["O", 0.4726, 0.9285, 0.782], ["O", 0.7299, 0.0276, 0.6063], ["B", 0.2975, 0.5694, 0.5514], ["B", 0.7473, 0.7741, 0.7106], ["O", 0.2979, 0.203, 0.4563], ["O", 0.0289, 0.1143, 0.9125], ["O", 0.7004, 0.2114, 0.9387], ["O", 0.2568, 0.7142, 0.8465], ["N", 0.6283, 0.3112, 0.8021], ["B", 0.6487, 0.1058, 0.9498], ["O", 0.0858, 0.2997, 0.89], ["O", 0.8693, 0.6155, 0.8898], ["B", 0.4694, 0.9041, 0.62], ["B", 0.8549, 0.5619, 0.7907], ["B", 0.769, 0.7286, 0.8223], ["N", 0.81, 0.3798, 0.5402], ["B", 0.2538, 0.6281, 0.7468], ["O", 0.1216, 0.1025, 0.9917], ["O", 0.9658, 0.9747, 0.6603], ["B", 0.0913, 0.0529, 0.8851], ["O", 0.0121, 0.4398, 0.538], ["O", 0.8413, 0.296, 0.7961], ["N", 0.8574, 0.8172, 0.6995], ["O", 0.4688, 0.1692, 0.4951], ["O", 0.843, 0.4194, 0.7201], ["O", 0.2118, 0.0483, 0.8882], ["O", 0.8188, 0.0269, 0.8576], ["N", 0.4036, 0.0129, 0.4531], ["O", 0.7196, 0.0159, 0.961], ["B", 0.8773, 0.6938, 0.5495], ["B", 0.4834, 0.4004, 0.9394], ["O", 0.0469, 0.0777, 0.4399], ["N", 0.0571, 0.3934, 0.7208], ["O", 0.2145, 0.5577, 0.9576], ["B", 0.6272, 0.9561, 0.7061], ["N", 0.6117, 0.584, 0.4312], ["O", 0.1369, 0.6032, 0.7422], ["O", 0.6212, 0.9546, 0.8483], ["B", 0.4726, 0.2387, 0.8707], ["N", 0.0575, 0.146, 0.6306], ["O", 0.5923, 0.2296, 0.8813], ["N", 0.9428, 0.8846, 0.4989], ["B", 0.6218, 0.1883, 0.7912], ["O", 0.2455, 0.0509, 0.6135], ["O", 0.5196, 0.131, 0.7851], ["O", 0.3927, 0.6793, 0.8938], ["O", 0.8735, 0.4324, 0.9199], ["B", 0.9126, 0.8975, 0.6816], ["O", 0.1436, 0.6473, 0.4309], ["B", 0.0362, 0.2313, 0.918], ["O", 0.1048, 0.6316, 0.8087], ["O", 0.046, 0.9621, 0.5548], ["B", 0.1215, 0.0344, 0.4678], ["B", 0.0345, 0.1122, 0.7796], ["O", 0.3945, 0.5446, 0.6566], ["O", 0.58, 0.8288, 0.899], ["O", 0.652, 0.8452, 0.7184], ["N", 0.3678, 0.4695, 0.5561], ["O", 0.2182, 0.4716, 0.6792], ["N", 0.8226, 0.6005, 0.5405], ["B", 0.6565, 0.5518, 0.8206], ["O", 0.9381, 0.786, 0.5606], ["B", 0.4895, 0.6089, 0.6449], ["O", 0.5951, 0.3891, 0.9247], ["O", 0.5551, 0.4924, 0.8306], ["N", 0.4351, 0.8406, 0.8464], ["B", 0.6333, 0.2781, 0.9142], ["B", 0.2959, 0.1097, 0.9066], ["N", 0.6168, 0.1328, 0.4234], ["O", 0.8548, 0.6784, 0.8007], ["B", 0.6396, 0.7339, 0.912], ["B", 0.7671, 0.2429, 0.659], ["B", 0.6907, 0.5858, 0.465], ["B", 0.2865, 0.5013, 0.9319], ["B", 0.9266, 0.3779, 0.5588], ["B", 0.3633, 0.746, 0.8618], ["O", 0.5606, 0.0285, 0.7283], ["O", 0.8852, 0.2298, 0.6588], ["N", 0.2574, 0.1545, 0.8106], ["B", 0.4678, 0.6065, 0.9127], ["O", 0.208, 0.2456, 0.7168], ["B", 0.9807, 0.2563, 0.6342], ["B", 0.4065, 0.7188, 0.5892], ["B", 0.7354, 0.3902, 0.7058], ["O", 0.6395, 0.2708, 0.5151], ["O", 0.9369, 0.6777, 0.9498], ["N", 0.9567, 0.5234, 0.769], ["N", 0.9317, 0.1004, 0.8041], ["B", 0.7785, 0.4969, 0.5241], ["O", 0.7252, 0.1256, 0.7871], ["O", 0.3129, 0.1067, 0.9483], ["B", 0.5176, 0.0258, 0.7651], ["B", 0.7432, 0.3655, 0.7993], ["O", 0.4097, 0.3904, 0.4275], ["B", 0.9047, 0.3734, 0.9531], ["O", 0.8536, 0.4006, 0.9874], ["O", 0.1896, 0.3452, 0.777], ["B", 0.2121, 0.1489, 0.6951], ["O", 0.1388, 0.1449, 0.5654], ["O", 0.448, 0.3156, 0.8417], ["O", 0.1173, 0.0237, 0.7799], ["B", 0.7347, 0.2787, 0.5401], ["B", 0.5458, 0.8723, 0.8637], ["O", 0.5879, 0.8868, 0.6205], ["B", 0.9101, 0.8773, 0.4642], ["O", 0.7022, 0.2255, 0.6261], ["B", 0.0477, 0.0643, 0.6628], ["B", 0.3249, 0.0572, 0.6429], ["B", 0.1216, 0.4143, 0.8942], ["O", 0.765, 0.6836, 0.4598], ["B", 0.051, 0.4095, 0.6129], ["B", 0.9764, 0.8799, 0.5374], ["O", 0.711, 0.2808, 0.6915], ["B", 0.9322, 0.5151, 0.8983], ["O", 0.3429, 0.8186, 0.4334], ["O", 0.9021, 0.8806, 0.995], ["O", 0.3948, 0.8348, 0.5994], ["O", 0.752, 0.7497, 0.9258], ["B", 0.313, 0.9258, 0.4492], ["B", 0.9487, 0.4449, 0.7364], ["B", 0.2291, 0.2547, 0.7957], ["O", 0.5846, 0.6351, 0.6671], ["O", 0.5869, 0.6263, 0.9162], ["O", 0.4279, 0.9966, 0.641], ["O", 0.0467, 0.5057, 0.8878], ["N", 0.7543, 0.4916, 0.8026], ["B", 0.5408, 0.3737, 0.8239], ["O", 0.1035, 0.7266, 0.0086], ["O", 0.3343, 0.8921, 0.9791], ["B", 0.2177, 0.6745, 0.8122], ["O", 0.4866, 0.6504, 0.608], ["B", 0.1028, 0.4986, 0.5554], ["B", 0.6638, 0.9719, 0.6341], ["O", 0.4702, 0.268, 0.5549], ["O", 0.7915, 0.8381, 0.8355], ["O", 0.7015, 0.502, 0.4923]]}, "definitions": "The barrier for holes is the channel's valence edge less the insulator's, and that for electrons is the insulator's conduction edge less the channel's. By our own rule, the glass's valence edge passes over one filled level for every 20 anions, which in oxides usually puts it 0.2 to 0.7 eV under the highest, and with nitrogen can put it further. Its conduction edge passes over up to as many empty levels that are spread over fewer than ten atoms.", "notes_on_the_results": {"why_null": "Most of this design's stacks have no gap, so charge can cross their interfaces and pin the line-up. The mean barriers are left null, as are those of each stack with no gap."}, "run_times": ["r²SCAN and HSE06 on the channel's crystal in our DFT code (8 atoms): 44 s on 16 vCPUs (Intel Xeon).", "melt, quench and vibrations of the glass with PET-MAD, 6 runs (137 atoms): 1,628 to 3,449 s each on 4 vCPUs (AMD EPYC, Intel Xeon).", "r²SCAN relaxation of the glass in our DFT code, 6 runs (137 atoms): 357 to 791 s each on 16 vCPUs (AMD EPYC, Intel Xeon).", "levels of the glass in our DFT code, once with HSE06 and twice with dielectric-dependent PBE0, 6 runs (137 atoms): 206 to 301 s each on 16 vCPUs (AMD EPYC).", "melt and quench of the insulator on the channel with PET-MAD, 10 runs (268 atoms): 1,277 to 1,952 s each on 16 vCPUs (AMD EPYC).", "r²SCAN relaxation of the stack in our DFT code, 10 runs (268 atoms): 380 to 915 s each on 16 vCPUs (AMD EPYC, Intel Xeon)."]}